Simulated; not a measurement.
{"material": "amorphous Al₅₇Ti₂₉Hf₁₄ oxide", "nominal_atomic_percent": {"Al": 20.99, "Hf": 5.16, "O": 63.17, "Ti": 10.68}, "how_its_cells_were_made": "The learned potential PET-MAD-S 1.6 cooled 6 melts of about 101 atoms (starting temperature 3100 to 3600 K) at 69 to 79 K/ps, with its pressure corrected to DFT's, to 45% of their starting temperature, and then to 300 K in a few ps. VASP, in r²SCAN+rVV10 without spin, then relaxed each glass's atoms and volume at 0 K. Springs kept the hot anions from pairing. So fast a quench leaves more disorder than a real glass has, and the composition may really crystallise or unmix.", "cell": "Number 5 of 6. One cell's values scatter about the glass's.", "atoms_in_the_cell": {"Al": 22, "Hf": 5, "O": 65, "Ti": 11}, "structure": {"method": "A learned potential's quench, last relaxed in r²SCAN+rVV10 by our DFT code.", "cubic_cell_side_angstrom": 10.448, "positions_angstrom": {"Al": [[5.42, 5.78, 5.99], [4.36, 8.77, 6.3], [1.6, 9.52, 1.24], [6.07, 5.38, 3.08], [4.19, 8.86, 9.55], [4.03, 0.52, 2.57], [1.57, 2.59, 8.86], [7.58, 2.55, 3.96], [4.1, 3.34, 0.65], [4.26, 1.74, 9.06], [7.01, 7.88, 5.21], [6.4, 0.34, 5.2], [6.46, 2.75, 7.03], [7.74, 4.94, 7.78], [4.06, 6.08, 0.95], [2.01, 9.18, 4.3], [3.69, 1.28, 6.31], [4.6, 8.01, 2.93], [4.72, 5.84, 8.74], [8.43, 5.64, 1.1], [7.4, 7.47, 9.25], [9.31, 2.96, 8.96]], "Hf": [[8.76, 9.7, 7.67], [2.58, 6.1, 5.36], [1.28, 6.38, 2.41], [0.49, 3.63, 4.26], [0.21, 5.74, 7.43]], "O": [[2.5, 1.49, 7.69], [3.66, 2.44, 4.95], [0.33, 3.06, 10.31], [4.43, 4.56, 1.97], [5.52, 6.72, 2.05], [5.51, 2.41, 10.32], [7.82, 3.16, 8.03], [7.43, 4.38, 0.43], [4.14, 7.12, 9.88], [3.96, 5.83, 7.09], [10.17, 5.45, 1.16], [3.69, 8.29, 4.68], [6.9, 1.98, 5.56], [6.57, 6.02, 8.7], [6.12, 3.56, 3.47], [2.3, 10.35, 5.7], [0.58, 2.55, 2.57], [7.86, 5.56, 2.73], [3.14, 7.26, 2.12], [10.29, 5.6, 3.71], [0.31, 9.63, 3.84], [2.44, 9.16, 10.17], [1.44, 4.36, 8.48], [4.86, 9.5, 1.85], [2.23, 4.68, 3.61], [2.22, 5.37, 0.79], [2.95, 2.46, 10.0], [6.12, 8.66, 9.49], [7.48, 9.49, 5.92], [8.4, 9.11, 2.35], [4.38, 4.73, 10.0], [0.14, 0.14, 0.99], [1.53, 7.39, 4.18], [6.74, 6.1, 4.73], [7.84, 0.52, 3.86], [2.52, 10.04, 2.7], [4.87, 2.2, 7.5], [3.78, 2.21, 2.14], [0.51, 8.09, 1.44], [0.78, 2.1, 5.44], [0.04, 1.92, 8.09], [0.77, 6.8, 9.24], [6.3, 4.48, 6.72], [1.5, 7.23, 6.85], [8.33, 7.21, 0.3], [7.23, 0.56, 8.13], [8.87, 5.53, 6.45], [6.84, 0.56, 1.06], [8.56, 1.97, 10.24], [8.88, 3.67, 4.54], [1.15, 4.81, 5.92], [8.51, 7.79, 7.92], [4.7, 0.12, 9.49], [4.92, 10.42, 6.13], [9.37, 4.84, 8.88], [6.18, 8.59, 3.8], [8.52, 9.63, 9.83], [0.45, 9.56, 8.12], [3.48, 8.71, 7.85], [8.37, 2.44, 2.24], [5.45, 0.68, 3.63], [8.76, 7.69, 4.7], [9.77, 10.38, 6.03], [4.41, 5.35, 4.55], [5.68, 7.58, 6.37]], "Ti": [[9.29, 8.84, 0.86], [4.03, 3.55, 3.6], [10.03, 1.92, 1.28], [7.19, 2.67, 0.75], [0.87, 0.83, 6.62], [8.67, 5.65, 4.48], [6.62, 0.0, 9.71], [0.83, 5.08, 10.17], [9.13, 9.53, 4.38], [6.64, 10.0, 2.57], [1.66, 8.32, 8.46]]}}, "density": {"method": "The volume that VASP's r²SCAN+rVV10 gave after the learned potential's quench.", "known_error": "It was 4% from the measured density (root mean square) in 45 oxide glasses and dense films.", "g_per_cm3": 4.44}, "thermal_conductivity": {"method": "Calculated by the harmonic theory of Allen and Feldman, in r²SCAN+rVV10 without spin, by our plane-wave PAW DFT code. That relaxed the cell's atoms again at its volume, to 0.003 eV/Å, and found its force constants by perturbation theory, at 500 eV and Γ. They were interpolated to 4×4×4 wavevectors, with the long-ranged forces of the Born charges. A mode's diffusivity sums its couplings to the others by the heat flux, and we gave that sum's delta function a Gaussian's standard deviation of 1.3 meV, which is four spacings of the lower half of the modes. The modes have Bose–Einstein statistics, and the structure is frozen at every temperature. Anharmonicity, the long free paths of sound waves, any electrons' heat and a film's interfaces are left out.", "known_error": "It usually reads low, and it failed its check on films. For about 55 bulk oxide glasses at room temperature, it gave a median 0.8 of the measured value, and 0.65 to 1.1 for eight in ten. About a quarter of those were measured as diffusivities, which we multiplied by our own heat capacities. For 19 oxide and nitride films the median was 0.8 too, but that range was 0.5 to 1.6, and it predicted the changes between one laboratory's films no better than assuming none. In–Zn and In–Ga–Zn oxides read 0.45 to 0.75, and no oxide of Hf or Zr could be checked. Other temperatures are nearly unchecked, and the cold values can be much lower still, as Si₃N₄'s was at 100 K.", "at_300_k_w_per_m_k": 1.21, "along_x_y_and_z_at_300_k_w_per_m_k": [1.21, 1.21, 1.22], "by_temperature_w_per_m_k": {"100 K": 0.466, "150 K": 0.735, "200 K": 0.944, "250 K": 1.1, "300 K": 1.21, "400 K": 1.36, "500 K": 1.44, "600 K": 1.49}}, "dielectric_response": {"method": "Perturbation theory in r²SCAN+rVV10 by our DFT code, on a shifted 2×2×2 mesh, with the ions' part from the harmonic modes at Γ. One soft mode can dominate that part in a cell.", "known_error": "These weren't themselves checked against measurements. In 356 oxide cells both constants were a median 2% above those of a method in VASP, whose static constant erred by about 25% against measured oxides. That one was 1.6 to 1.8 times too high for five of nine films with much La or Zr, and only 0.4 to 0.6 of the four highest measured constants, those of Nb₂O₅, SrTa₂O₆, LaLuO₃ and a bismuth borate.", "electronic_dielectric_constant": 3.83, "static_dielectric_constant": 14.6, "mean_born_charges_e": {"Al": 3.04, "Hf": 4.82, "O": -2.17, "Ti": 4.53}}, "run_times": ["r²SCAN+rVV10 relaxation, perturbation theory with a field and Allen–Feldman sums in our DFT code (103 atoms): 497 s on 16 vCPUs (AMD EPYC)."]}